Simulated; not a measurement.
{"formula": "NbZn4", "space_group": "Imma", "property": "orbital make-up of the electronic states", "method": {"name": "r²SCAN, with Löwdin's projections of the states", "program": "our DFT code", "known_error": "In our tests on 61 crystals, our DFT code and VASP agreed within 0.05 eV on a centre and 1 point on a share nine times in ten, but another choice of orbitals often changes a share by 10 to 60% of itself, and typically moves a centre by 0.1 eV, or by 0.3 for an early metal's d and 0.7 for a metal's p."}, "notes": ["Our DFT code projects the states on free atoms' orbitals, made orthogonal by Löwdin's method, and our own script averages over energy, so counts and shares are approximate.", "A shell's centre is the mean energy of the middle 80% of its filled states, over all its element's atoms, and its marks are the means around their 10% and 90% points. Its count includes its share of the bonds, so a formally empty shell has one too.", "In our tests against measurement (in arXiv:1505.05245 and arXiv:2007.11150), r²SCAN put the d states of Zn and Cd 1.6 to 3.2 eV too high.", "Energies are from the Fermi level, and states are counted down to −17 eV. A shell may have gaps between its marks, so its centre is a mean and needn't be a level. Weight in a distant band can pull a mark far out, and the centre too.", "Densities of states are of both spins, and are converged to about 5%, except beside narrow peaks and in dips. Those at the Fermi level are averaged over about 0.1 eV, so beside a steep edge they take in its tail.", "The rest of the states lies in shells that aren't named, such as most elements' outer s, or in no orbital, as between the atoms. Most metals' empty p shells aren't projected on, so their neighbours' counts and shares take in part of that weight."], "structure": {"cell": {"a": 4.103, "b": 5.582, "c": 12.924}, "sites": [["Nb", "4e", 0, 0.25, 0.3982], ["Zn", "4a", 0, 0, 0], ["Zn", "4e", 0, 0.25, 0.6125], ["Zn", "8h", 0, 0.008, 0.1992]], "relaxed_in": "r²SCAN", "starting_structure": "a calculated one from the Alexandria database"}, "values": {"filled_shells": {"Nb 4d": {"electrons_per_atom": 5.3, "centre_eV": -2.09, "lower_mark_eV": -6.0, "upper_mark_eV": -0.6}, "Zn 3d": {"electrons_per_atom": 10.0, "centre_eV": -7.64, "lower_mark_eV": -8.4, "upper_mark_eV": -7.1}}, "states_at_the_fermi_level_per_eV_per_atom": 0.4, "mean_states_per_eV_per_atom_in_ranges_from_the_fermi_level": {"−1.5 to 0 eV": 0.46, "−0.3 to 0 eV": 0.3, "0 to 0.3 eV": 0.43, "0 to 1.5 eV": 0.45}, "shares_at_the_fermi_level_percent": {"Nb 4d": 66, "Zn 3d": 3, "the rest": 32}, "states_at_the_fermi_level_per_eV_per_atom_of_its_element": {"Nb 4d": 1.31, "Zn 3d": 0.013}}, "ground_state": {"method": "r²SCAN", "program": "our DFT code", "energy_above_hull_meV_per_atom": 69, "magnetic_order": "none"}, "notes_on_the_results": {"notes": ["Within 1.5 eV of the Fermi level the density of states, per eV and atom and averaged over about 0.1 eV, is highest (0.69) at −1.45 eV. It stays above half of that from −2.63 to −0.58 eV, which reaches beyond those 1.5 eV. Within 1.5 eV of the Fermi level it is lowest (0.19) at −0.40 eV."]}, "run_times": {"this_property": ["Our DFT code, r²SCAN single point with density of states (10 atoms, 9×9×9 k-mesh, 17×17×17 k-mesh for the density of states): 55 s on 16 vCPUs (Intel Xeon)."]}}